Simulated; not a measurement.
{"formula": "Nb2FePt", "space_group": "P4/mmm", "property": "optical response and colour of a metal", "method": {"name": "r²SCAN", "program": "dft", "known_error": "In our tests on 21 metals, its reflectance near 633 nm missed the measured one by 4 percentage points in the median, but by 19 to 28 in copper, TiN and AuAl₂, and in an earlier test by 38 in VN."}, "notes": ["The spectrum is that of independent particles, without local fields or spin–orbit coupling. The free electrons' damping isn't calculated, but taken as 0.1 eV. The transitions between bands are smeared by 0.1 eV, and their lifetimes, which would smooth peaks and dips, are left out.", "A reflectance is a flat surface's at normal incidence, and the colour is that of its mirror reflection in daylight. They and ε are means over polarisations. The film is free-standing and has that mean ε, and the sunlight is AM1.5G. The sphere is far smaller than the wavelength, and a value for a range is a mean over photon energy.", "These are the figures of the magnetic order that is given, and can change much with that order. The plasma energy and colour can be far off if the moments are false.", "The lowest plasmon is taken as the first energy at which ε₁ rises through zero with an ε₂ under 2, or under 5 if that zero is sharp. The strongest peak of energy loss can lie far higher. Over 8 eV ε₁ often grazes zero, so the plasmon can be many eV wide, and another zero could have counted. Its energy hasn't been tested against measurement.", "The remaining notes are on the crystal's structure and ground state.", "r²SCAN puts the magnetic metals Cr, Fe and Co too low in energy beside many of their compounds, so one that has been made can seem unstable, most of all where that element is among its competing phases.", "r²SCAN can give a metal moments that are too large, or that the real one lacks, and can choose the wrong order."], "caution": "The crystal's structure or ground state is in some doubt; see the notes after the results.", "values": {"unscreened_plasma_energy_of_free_electrons_eV": 5.27, "least_unscreened_plasma_energy_over_polarisations_eV": 4.43, "polarisation_of_plasmon_and_onset": "across c", "lowest_plasmon_eV": 11.86, "interband_onset_eV": null, "reflectance_percent": {"450 nm": 58, "550 nm": 58, "633 nm": 60, "650 nm": 61}, "permittivity_at_633_nm": {"ε1": -2.9, "ε2": 25}, "interband_ε2": {"0.5 eV": 70, "0.75 eV": 67, "1 eV": 57, "1.25 eV": 43, "1.5 eV": 34, "2 eV": 24, "3 eV": 19, "5 eV": 12}, "plasmonic_quality_−ε1/ε2_at_633_nm": 0.12, "colour_CIELAB": {"L*": 81, "a*": 1, "b*": 1, "C*": 1}, "sunlight_absorbed_by_an_opaque_piece_percent": 36, "daylight_through_a_10_nm_film_percent": 18, "width_of_hyperbolic_range_eV": 0.0, "absorption_of_a_small_sphere_in_water_um2_per_um3": {"400 to 700 nm": 11, "700 to 1350 nm": 3.7}, "mean_interband_ε2_from_800_to_2500_nm": 54}, "structure": {"cell": {"a": 2.882, "c": 7.438}, "sites": [["Nb", "2g", 0, 0, 0.2265], ["Fe", "1c", 0.5, 0.5, 0], ["Pt", "1d", 0.5, 0.5, 0.5]], "relaxed_in": "r²SCAN", "starting_structure": "a calculated one from the Alexandria database"}, "ground_state": {"method": "r²SCAN", "program": "dft", "energy_above_hull_meV_per_atom": 146, "magnetic_order": "ferromagnetic", "kind_of_order_is_decided_in_this_method": false}, "notes_on_the_results": {"notes": ["The free electrons' plasma energy is 5.27 eV (5.6 across c and 4.4 along c). The plasmon is given for light polarised across c, where the crystal conducts best. With the transitions between bands, the lowest plasmon lies at 11.86 eV, where that polarisation's ε₁ rises through zero and ε₂, with the free electrons' part, is 1.7.", "For light polarised across c, the ε₂ of the transitions between bands is already over 1 at 0.3 eV, the lowest energy that is looked at, so no onset is given. A clear window, in which it stays under 1 just above the plasmon, is looked for only where the plasmon lies under 5 eV.", "At 633 nm, by axis, ε is −7.9 + 25i across c and 7.1 + 25i along c. Depending on the polarisation, it reflects 64% across c and 54% along c, a contrast of 10 points.", "The absorption of a small sphere of it in water has no strong, clear peak between 0.5 and 5 eV, but rises to 42 μm² per μm³ by 5 eV. The sphere's plasmon needs ε₁ near −3.5 and a small ε₂.", "From 1.48 eV to 2.74 eV, ε₁ is negative for one polarisation and positive for another, and that is the widest of several such stretches. But to count as hyperbolic it has to be larger in size than ε₂ in both, and no such range is 0.05 eV wide. Within that stretch it comes nearest at 1.84 eV, where ε is −11 + 27i across c and 7.5 + 23i along c.", "The remaining notes are on the crystal's structure and ground state.", "The magnetic order is undecided, since the lowest states are too close to rank with confidence."]}, "run_times": {"this_property": ["r²SCAN single point with independent-particle optics (4 atoms, 3,456 k-points, 72 bands, k·p interpolation between the k-points, spin-polarised): 3.8 min on 4 vCPUs (Intel Xeon)."]}}